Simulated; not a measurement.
{"film": "amorphous In–Sn–Zn oxide (In:Sn:Zn = 4:1:1)", "defect": "one added H", "series": "Added H atoms in amorphous In–Sn–Zn oxide (In:Sn:Zn = 4:1:1), from site to site", "method": "Plane-wave PAW DFT in our DFT code, at the one k-point (¼, ¼, ¼) and at the film's own fixed lattice. r²SCAN found the structures, with the middle of a smooth cutoff at 330 eV in the searches and then at 540 eV. HSE06, DD-PBE0 and HISS are single points at those structures, at 510 eV. DD-PBE0 has 1/ε∞ = 0.248 of exact exchange, by the film's calculated ε∞, and HISS is a double range-separated hybrid. An even number of electrons was relaxed without spin, and then tested for a lower magnetic state in r²SCAN, but in the hybrids only at saddles with a narrow gap. \"HSE06, relaxed\" is no single point, but has each structure converged again in HSE06. At each charge DFT relaxed starting structures about the site, and for a full shell that stayed there a learned potential proposed more. The lowest form at the site was taken, which needn't be the lowest in the cell. Where hops were searched, it then settled, step by step, into any lower minimum that it reaches with its electrons kept, either over less than 0.2 eV or, if that minimum is no hop away, by a way no higher than its lowest hop. Values are for the settled form unless they say otherwise. H was searched throughout one sphere, of radius 3.5 Å about an O, so its forms lie at different places. At +1 it's a hydroxyl. At −1 it was searched as H⁻ on metal, and separately as a hydroxyl beside two electrons that metals trap within 4.2 Å of the H, and a level takes the lower of those in each method unless it says otherwise. That second search mostly began by drawing two metals together as the O between them made way, or by making room for a lone pair on any Sn, Sb or Ge. It had no learned potential, hops or settling, so how fast its form arises is unknown, and charge 0 wasn't started from it. A hop moves an O or H by over 1.5 Å to another site, or changes what an H is bonded to. It keeps any trapped electrons at every minimum and saddle on its way, and in r²SCAN has a barrier back of at least 0.15 eV. Its barrier is r²SCAN's highest saddle over the start, with no zero-point energy or correction for images. Where it has several, those within 0.1 eV of that one were tested too, and some lower ones, as where its prefactor is large. Its rate adds the waiting time over any of them that lengthens the wait by a quarter or more in some method. An untested one may still be the slowest. A rate is along that one way, and counts no time in any minimum but the start. A hop's end may fall further. A single hop may be undone, so these aren't the activation energies of diffusion. Climbing-image nudged elastic bands (NEBs) ran towards the likeliest neighbouring minima. A saddle was sought at each hump, and any that converged was relaxed down both sides, until saddles, or NEBs with no hump, joined the two ends, or a few rounds had run. The lowest hops found are given, with each sort of end in turn. Rates are from harmonic transition-state theory with quantum modes and no thermal expansion, times Skodje and Truhlar's tunnelling factor for a parabolic barrier. A prefactor is one saddle's rate divided by exp(−barrier/kT), so it includes the zero-point energy, which the barrier leaves out. Every method's rate has r²SCAN's prefactor, in which any other mode within 15 cm⁻¹ of zero counts as 15. The modes are the whole cell's, at the lower cutoff. Structures and charges are r²SCAN's. A metal counts as bonded to O and to H within 2.65 and 2.45 Å for In, 2.6 and 2.35 Å for Sn and 2.5 and 2.25 Å for Zn. A bond to O is broken or made if it passes that by 0.15 Å on both sides. Coordinates are in Å from the O, the vacant site, the H or the middle of two H.", "film's_making": "The film is modelled by 6 cubic and periodic cells of 150 atoms, with no surface and no hydrogen of their own. They're fully oxidised (In at +3, Sn at +4, Zn at +2), so no cation dopes them, and they have no carriers. A learned potential cooled each from a melt, at 30 K/ps from 1,900 to 700 K, at no pressure. Its cations began mixed at random, and cells so small can't show whether they would separate. r²SCAN relaxed the cells to zero pressure, though a cube keeps a shear stress, mostly of 1 to 2 GPa, and aged them: it put a vacancy (neutral, and +2) or a proton at each O, or a hydride beside each metal atom, relaxed, undid that and relaxed again, and kept forms that were over 0.04 eV lower with no O–O or metal–metal bond. A wider search can still find lower ones. A sputtered or ALD film isn't made so, and its structure may differ.", "known_errors": "A random sample of defects was repeated, across some tens of amorphous oxides of In or Sn with various other cations. At the same structures, 55 r²SCAN barriers differed in VASP by 0.04 eV (root mean square; 5% of their mean). Against the RPA at the same structures, 227 barriers differed by 14% of their mean in r²SCAN, 8% in HSE06, 7% in DD-PBE0 and 18% in HISS (root mean squares). On average r²SCAN's were 7% lower, and HISS's 7% higher. The following tests are of the same methods in amorphous In–Ga–Zn oxides, and not in this film. At 34 sites r²SCAN's search was repeated with twice the effort and another seed. Of their 50 lowest barriers, 37 stayed within 0.05 eV. The rest moved by a median of 24%, and three several-fold, mostly as the defect began in another form. At the full cutoff and with opposite finite differences, 12 hops' r²SCAN prefactors moved by 0.08 of a decade (root mean square; 20%), but the harmonic approximation itself wasn't tested. Converged again in cells eight times as large, in r²SCAN at the lower cutoff, 61 barriers moved by 0.10 eV (root mean square; 12% of their mean), and most where the defect rearranges the film widely. Nine more had saddles whose filled level lay over r²SCAN's conduction edge or within 0.3 eV of it, and at least four of those ionised. Even with their electrons kept at the defect, the nine fell by 25% on average (17% in HSE06 at those structures), and two by over 75%. ", "lab_check": "Nothing that this method gives for defects in this film has been checked against measurements. Against six measured amorphous oxides with Sn or Mg, HSE06's gaps were on average 31% too narrow, and HISS's and DD-PBE0's 12 and 15% off (root mean squares). What follows is of the same method in oxides of In, Ga and Zn alone. We found no measurement of single hops in a film, or of H⁻'s, so only H⁺'s long-range diffusion was tested. For H⁺ in crystalline In₂O₃, HSE06's diffusivity at 450 °C was 6 times the measured one, within our bar of 30 times, but its activation energy was 44% (0.21 eV) too high, which misses our bar of 25%. In amorphous InGaZnO₄, HSE06's diffusivity (a geometric mean of eight cells) was off from four measured ones by a factor of 12 (from the logarithms' root mean square), within the bar of 30, being about 12 times too low at 100 °C and 19 times too high at 400. Its activation energy was 54% (0.44 eV) over the slope through those four, which misses the bar of 25%, and the other methods' were 46 to 68% over. The search was widened after the first comparison, in which HSE06 had a factor of 14 and 61%. The four are from one study, by way of a later paper's figure, of films rich in H whose ratio we took to be 1:1:1, and don't lie on one line: deuterium's slope up to 200 °C is 0.89 eV, and H's from 300 °C is 1.29. In crystalline ZnO, where we set no bar as measured slopes disagree, HSE06's diffusivity at 300 °C was about 85 times two measured ones, which traps may lower. Models of films' anneals and transistors' drift that were built on like calculations have missed their tests against measurements.", "cell": {"atoms": "In40 Sn10 Zn10 O90", "side_Å": 12.52, "film's_density_g/cm³": 6.72}, "site": "cell 1, site 100, an O that was chosen at random, apart from its cell's others", "charges": [{"charge": "+1", "start": {"hydrogen_is": "a hydroxyl", "hydrogen": [{"nearest_O_Å": 0.979, "next_O_Å": 1.92, "between_those_O_Å": 2.85, "nearest_O's_metals": "Zn at 2.05 Å (5 O), In at 2.22 Å (6 O), In at 2.23 Å (6 O)", "Bader_charge_e": 0.61}]}, "search": "16 relaxations at neighbouring places, 32 NEBs and 40 saddles", "hops": [{"hop": "the proton moves to another O", "saddles_on_the_way": 2, "H_moves_Å": [1.87], "film's_change": {"furthest_move": "In by 1.64 Å", "move_over_0.5_Å": "1 In and 2 Zn", "bonds_broken": "3 In–O and 3 Zn–O", "bonds_made": "2 In–O, 1 Sn–O and 3 Zn–O"}, "saddle": {"its_unstable_mode_moves_most": "H", "hydrogen": [{"nearest_O_Å": 1.204, "next_O_Å": 1.24, "between_those_O_Å": 2.42, "nearest_O's_metals": "Zn at 2.00 Å (4 O), In at 2.14 Å (6 O), In at 2.25 Å (6 O)", "Bader_charge_e": 0.6}], "atoms_within_3.5_Å_of_the_moving_H_xyz": "H 0.00 0.00 0.00; O 0.66 -0.16 -0.99; O -0.92 0.19 0.81; Zn -0.43 2.15 0.38; In -1.75 -1.73 -0.09; O 0.06 -2.47 0.67; Zn 1.33 -2.04 -0.81; In -0.68 0.62 -2.62; O 1.74 2.31 0.10; O 2.60 -0.10 1.38; In 2.42 0.99 -1.39; O -2.30 -0.65 -1.88; In 1.48 -1.73 2.05; O 0.30 1.92 2.39; In -0.85 0.25 3.06; O -1.32 2.51 -1.48", "imaginary_wavenumber_cm⁻¹": 844}, "end": {"hydrogen_is": "a hydroxyl", "hydrogen": [{"nearest_O_Å": 0.976, "next_O_Å": 2.04, "between_those_O_Å": 2.88, "nearest_O's_metals": "Zn at 2.06 Å (4 O), In at 2.18 Å (6 O), In at 2.30 Å (6 O)", "Bader_charge_e": 0.59}]}, "end_over_the_start_eV": {"r²SCAN": 0.48, "HSE06": 0.41, "DD-PBE0": 0.41, "HISS": 0.33, "HSE06, relaxed": 0.41}, "barrier_eV": {"r²SCAN": 0.65, "HSE06": 0.65, "DD-PBE0": 0.66, "HISS": 0.72, "HSE06, relaxed": 0.63}, "barrier's_range_across_methods": {"eV": 0.09, "percent_of_their_mean": 14}, "zero-point_change_eV": -0.13, "rates": {"100 °C": {"prefactor_THz": 350.0, "log10_of_the_rate_per_second": {"r²SCAN": 5.8, "HSE06": 5.7, "DD-PBE0": 5.6, "HISS": 4.8, "HSE06, relaxed": 6.0}, "range_in_decades": 1.2, "H's_rate_over_D's": 2.9}, "250 °C": {"prefactor_THz": 130.0, "log10_of_the_rate_per_second": {"r²SCAN": 7.9, "HSE06": 7.8, "DD-PBE0": 7.8, "HISS": 7.1, "HSE06, relaxed": 8.0}, "range_in_decades": 0.9, "H's_rate_over_D's": 2.4}, "400 °C": {"prefactor_THz": 78.0, "log10_of_the_rate_per_second": {"r²SCAN": 9.0, "HSE06": 9.0, "DD-PBE0": 9.0, "HISS": 8.5, "HSE06, relaxed": 9.2}, "range_in_decades": 0.7, "H's_rate_over_D's": 2.1}}}, {"hop": "the proton moves to another O", "saddles_on_the_way": 2, "at_the_highest": "H turns on its O", "H_moves_Å": [2.05], "film's_change": {"furthest_move": "In by 1.74 Å", "move_over_0.5_Å": "1 In and 3 O", "bonds_broken": "4 In–O", "bonds_made": "2 In–O and 2 Zn–O"}, "saddle": {"its_unstable_mode_moves_most": "H", "hydrogen": [{"nearest_O_Å": 0.977, "next_O_Å": 2.04, "between_those_O_Å": 2.72, "nearest_O's_metals": "In at 2.19 Å (5 O), Zn at 2.23 Å (5 O), In at 2.31 Å (5 O)", "Bader_charge_e": 0.59}], "atoms_within_3.5_Å_of_the_moving_H_xyz": "H 0.00 0.00 0.00; O 0.55 -0.53 -0.61; O -0.75 1.85 -0.42; O -0.46 -0.16 2.08; In -1.43 -0.45 -1.79; In 2.38 -0.06 0.51; O -2.47 -0.14 -0.02; In -0.09 1.96 1.64; Zn 1.76 -0.34 -2.48; O 1.90 0.95 2.29; In -2.35 -1.00 1.89; Zn 0.57 3.00 -1.25; O 1.44 1.63 -2.52; O 2.26 -1.99 1.46; O 0.23 -3.41 0.03; O -0.08 -1.43 -3.14", "imaginary_wavenumber_cm⁻¹": 555}, "end": {"hydrogen_is": "a hydroxyl", "hydrogen": [{"nearest_O_Å": 1.005, "next_O_Å": 1.62, "between_those_O_Å": 2.6, "nearest_O's_metals": "In at 2.14 Å (5 O), In at 2.14 Å (5 O)", "Bader_charge_e": 0.61}]}, "end_over_the_start_eV": {"r²SCAN": 0.37, "HSE06": 0.37, "DD-PBE0": 0.37, "HISS": 0.42, "HSE06, relaxed": 0.33}, "barrier_eV": {"r²SCAN": 0.87, "HSE06": 0.87, "DD-PBE0": 0.87, "HISS": 0.9, "HSE06, relaxed": 0.84}, "barrier's_range_across_methods": {"eV": 0.06, "percent_of_their_mean": 7}, "zero-point_change_eV": -0.05, "rates": {"100 °C": {"prefactor_THz": 230.0, "log10_of_the_rate_per_second": {"r²SCAN": 2.6, "HSE06": 2.6, "DD-PBE0": 2.6, "HISS": 2.2, "HSE06, relaxed": 3.0}, "range_in_decades": 0.8, "H's_rate_over_D's": 1.6}, "250 °C": {"prefactor_THz": 190.0, "log10_of_the_rate_per_second": {"r²SCAN": 5.9, "HSE06": 5.9, "DD-PBE0": 5.9, "HISS": 5.6, "HSE06, relaxed": 6.2}, "range_in_decades": 0.6, "H's_rate_over_D's": 1.5}, "400 °C": {"prefactor_THz": 180.0, "log10_of_the_rate_per_second": {"r²SCAN": 7.8, "HSE06": 7.8, "DD-PBE0": 7.8, "HISS": 7.5, "HSE06, relaxed": 8.0}, "range_in_decades": 0.4, "H's_rate_over_D's": 1.4}}}, {"hop": "the proton moves to another O", "saddles_on_the_way": 2, "H_moves_Å": [2.33], "film's_change": {"furthest_move": "In by 1.45 Å", "move_over_0.5_Å": "1 In, 1 Zn and 1 O", "bonds_broken": "3 In–O and 1 Zn–O", "bonds_made": "2 In–O and 1 Zn–O"}, "saddle": {"its_unstable_mode_moves_most": "H", "hydrogen": [{"nearest_O_Å": 1.206, "next_O_Å": 1.26, "between_those_O_Å": 2.46, "nearest_O's_metals": "In at 2.26 Å (5 O), In at 2.29 Å (6 O), In at 2.34 Å (5 O)", "Bader_charge_e": 0.59}], "atoms_within_3.5_Å_of_the_moving_H_xyz": "H 0.00 0.00 0.00; O -0.31 -0.49 -1.06; O 0.29 0.41 1.16; In -0.14 -2.32 0.24; Zn 1.76 1.58 0.55; In -1.89 0.45 1.67; O 2.58 0.12 -0.68; In 1.24 0.65 -2.30; O -1.35 -1.67 1.80; O 0.72 2.56 -1.18; O -3.07 -0.29 0.02; O -1.59 2.51 1.00; O 1.88 -2.33 0.94; In -2.48 -0.34 -1.92; Sn -1.26 2.87 -0.89; O -1.91 1.62 -2.29", "imaginary_wavenumber_cm⁻¹": 994}, "end": {"hydrogen_is": "a hydroxyl", "hydrogen": [{"nearest_O_Å": 0.97, "next_O_Å": 2.07, "between_those_O_Å": 2.78, "nearest_O's_metals": "In at 2.28 Å (5 O), In at 2.30 Å (6 O), In at 2.40 Å (5 O)", "Bader_charge_e": 0.55}]}, "end_over_the_start_eV": {"r²SCAN": 0.8, "HSE06": 0.66, "DD-PBE0": 0.66, "HISS": 0.47, "HSE06, relaxed": 0.65}, "barrier_eV": {"r²SCAN": 1.04, "HSE06": 1.07, "DD-PBE0": 1.07, "HISS": 1.12, "HSE06, relaxed": 1.05}, "barrier's_range_across_methods": {"eV": 0.08, "percent_of_their_mean": 7}, "zero-point_change_eV": -0.13, "rates": {"100 °C": {"prefactor_THz": 1000.0, "log10_of_the_rate_per_second": {"r²SCAN": 0.9, "HSE06": 0.6, "DD-PBE0": 0.5, "HISS": -0.2, "HSE06, relaxed": 0.8}, "range_in_decades": 1.1, "H's_rate_over_D's": 4.9}, "250 °C": {"prefactor_THz": 280.0, "log10_of_the_rate_per_second": {"r²SCAN": 4.4, "HSE06": 4.2, "DD-PBE0": 4.1, "HISS": 3.6, "HSE06, relaxed": 4.3}, "range_in_decades": 0.8, "H's_rate_over_D's": 3.1}, "400 °C": {"prefactor_THz": 140.0, "log10_of_the_rate_per_second": {"r²SCAN": 6.3, "HSE06": 6.2, "DD-PBE0": 6.1, "HISS": 5.8, "HSE06, relaxed": 6.3}, "range_in_decades": 0.6, "H's_rate_over_D's": 2.4}}}]}, {"charge": "−1", "start": {"hydrogen_is": "H on metal", "hydrogen": [{"nearest_O_Å": 2.264, "its_metals": "In at 1.77 Å (5 O), In at 1.79 Å (5 O)", "Bader_charge_e": -0.43}]}, "search": "22 relaxations at neighbouring places, 14 NEBs and 21 saddles", "ionising": "It can give electrons to the conduction band, as it becomes a hydroxyl. In r²SCAN the lowest such way found has its top 0.64 eV over the start. That is only an upper bound, and has no rate, since the band lies well over its true edge at this k-point. That way is lower than any hop that was found at this charge, so in r²SCAN it would probably ionise first.", "hops": [{"hop": "H moves among the metals", "saddles_on_the_way": 3, "H_moves_Å": [2.86], "film's_change": {"furthest_move": "O by 1.69 Å", "move_over_0.5_Å": "8 O and 2 Zn", "bonds_broken": "7 In–O and 4 Zn–O", "bonds_made": "4 In–O, 1 Sn–O and 3 Zn–O"}, "saddle": {"its_unstable_mode_moves_most": "H", "hydrogen": [{"nearest_O_Å": 2.209, "its_metals": "In at 1.67 Å (4 O), In at 2.45 Å (6 O)", "Bader_charge_e": -0.3}], "atoms_within_3.5_Å_of_the_moving_H_xyz": "H 0.00 0.00 0.00; In 1.25 -0.14 1.10; O -0.32 0.76 -2.05; O -1.49 -1.66 -0.67; In -2.25 0.46 -0.84; O -1.82 1.22 1.12; In -0.07 -1.49 -2.24; O 2.15 1.62 0.06; Zn 1.59 1.36 -1.89; O 0.67 -2.27 1.67; O 1.74 -2.02 -1.33; In -1.34 -2.62 1.24; Zn -1.43 0.50 2.85; O 0.71 0.18 3.15", "imaginary_wavenumber_cm⁻¹": 89}, "end": {"hydrogen_is": "H on metal", "hydrogen": [{"nearest_O_Å": 2.198, "its_metals": "In at 1.75 Å (5 O)", "Bader_charge_e": -0.41}]}, "end_over_the_start_eV": {"r²SCAN": 0.31, "HSE06": 0.21, "DD-PBE0": 0.21, "HISS": 0.15, "HSE06, relaxed": 0.2}, "barrier_eV": {"r²SCAN": 0.85, "HSE06": 0.82, "DD-PBE0": 0.82, "HISS": 0.94, "HSE06, relaxed": 0.81}, "barrier's_range_across_methods": {"eV": 0.13, "percent_of_their_mean": 15}, "zero-point_change_eV": -0.05, "rates": {"100 °C": {"prefactor_THz": 260.0, "log10_of_the_rate_per_second": {"r²SCAN": 2.9, "HSE06": 3.3, "DD-PBE0": 3.3, "HISS": 1.8, "HSE06, relaxed": 3.5}, "range_in_decades": 1.7, "H's_rate_over_D's": 1.2}, "250 °C": {"prefactor_THz": 210.0, "log10_of_the_rate_per_second": {"r²SCAN": 6.1, "HSE06": 6.4, "DD-PBE0": 6.4, "HISS": 5.3, "HSE06, relaxed": 6.5}, "range_in_decades": 1.2, "H's_rate_over_D's": 1.2}, "400 °C": {"prefactor_THz": 190.0, "log10_of_the_rate_per_second": {"r²SCAN": 7.9, "HSE06": 8.1, "DD-PBE0": 8.1, "HISS": 7.3, "HSE06, relaxed": 8.2}, "range_in_decades": 1.0, "H's_rate_over_D's": 1.1}}}, {"hop": "H moves among the metals", "saddles_on_the_way": 1, "H_moves_Å": [3.21], "film's_change": {"furthest_move": "O by 1.08 Å", "move_over_0.5_Å": "4 O and 1 Zn", "bonds_broken": "4 In–O and 1 Zn–O", "bonds_made": "1 In–O and 2 Zn–O"}, "saddle": {"its_unstable_mode_moves_most": "H", "hydrogen": [{"nearest_O_Å": 2.144, "its_metals": "In at 1.85 Å (5 O), Zn at 1.92 Å (4 O)", "Bader_charge_e": -0.45}], "atoms_within_3.5_Å_of_the_moving_H_xyz": "H 0.00 0.00 0.00; In 0.15 -1.25 1.35; Zn -0.12 -1.34 -1.37; O -0.96 0.48 -1.86; Zn -1.56 1.66 -0.36; O 1.74 0.20 1.54; O -1.42 -2.09 -0.07; O 0.41 2.63 -0.56; Sn 1.04 2.11 1.48; In 0.89 1.47 -2.24; O -1.11 2.11 1.59; O 1.15 -2.65 -0.12; O -3.02 0.54 0.30; Zn 3.19 0.21 0.20; O -0.50 -0.35 3.18; O 2.71 0.47 -1.73; In -2.40 0.57 2.41", "imaginary_wavenumber_cm⁻¹": 195}, "end": {"hydrogen_is": "H on metal", "hydrogen": [{"nearest_O_Å": 2.237, "its_metals": "Zn at 1.61 Å (4 O), In at 1.92 Å (6 O)", "Bader_charge_e": -0.41}]}, "end_over_the_start_eV": {"r²SCAN": 0.72, "HSE06": 0.7, "DD-PBE0": 0.7, "HISS": 0.74, "HSE06, relaxed": 0.7}, "barrier_eV": {"r²SCAN": 0.97, "HSE06": 0.92, "DD-PBE0": 0.92, "HISS": 1.01, "HSE06, relaxed": 0.91}, "barrier's_range_across_methods": {"eV": 0.1, "percent_of_their_mean": 11}, "zero-point_change_eV": -0.04, "rates": {"100 °C": {"prefactor_THz": 32.0, "log10_of_the_rate_per_second": {"HSE06": 1.1, "DD-PBE0": 1.0, "HISS": -0.1, "HSE06, relaxed": 1.3}, "range_in_decades": 1.4, "H's_rate_over_D's": 1.6}, "250 °C": {"prefactor_THz": 24.0, "log10_of_the_rate_per_second": {"HSE06": 4.5, "DD-PBE0": 4.5, "HISS": 3.7, "HSE06, relaxed": 4.7}, "range_in_decades": 1.0, "H's_rate_over_D's": 1.5}, "400 °C": {"prefactor_THz": 21.0, "log10_of_the_rate_per_second": {"HSE06": 6.4, "DD-PBE0": 6.4, "HISS": 5.8, "HSE06, relaxed": 6.5}, "range_in_decades": 0.8, "H's_rate_over_D's": 1.4}}, "notes": ["At the saddle, in r²SCAN, the highest filled level lies over the conduction edge or within 0.3 eV of it, so in a larger cell the band may take its electrons.", "At the end, in r²SCAN, the highest filled level lies over the conduction edge or within 0.3 eV of it, so in a larger cell the band may take its electrons."]}]}], "note_on_the_runs": "A run of rough relaxations has up to four, with the time of all and the steps of the longest.", "run_times": ["rough r²SCAN relaxations of a search, in our DFT code, 10 runs (151 atoms): 269 to 1,180 s each on 4 vCPUs (AMD EPYC, Intel Xeon).", "rough r²SCAN bands, with their saddles and descents, in our DFT code, 46 runs (151 atoms): 182 to 11,392 s each on 4 vCPUs (AMD EPYC, Intel Xeon).", "r²SCAN saddle search and single point, in our DFT code, 6 runs (151 atoms): 267 to 657 s each on 8 vCPUs (Intel Xeon).", "single points in HSE06, DD-PBE0, HISS, with the search for lower states, in our DFT code, 10 runs (151 atoms): 39 to 54 s each on one H100.", "HSE06 saddle search and single point, in our DFT code, 5 runs (151 atoms): 30 to 57 s each on one H100.", "r²SCAN relaxation and single point, in our DFT code, 5 runs (151 atoms): 144 to 523 s each on 8 vCPUs (AMD EPYC, Intel Xeon).", "HSE06 relaxation and single point, in our DFT code, 5 runs (151 atoms): 21 to 34 s each on one H100.", "the whole cell's rough r²SCAN force constants, by finite differences, in our DFT code, 7 runs (151 atoms): 151 to 213 s each on one H100."]}